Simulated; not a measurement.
{"formula": "Na6MnO4", "space_group": "P6_3mc", "property": "lattice thermal conductivity", "of": {"temperature_K": 300}, "method": {"name": "the phonons' Boltzmann equation with three-phonon, four-phonon and isotope scattering but none by spins, and wave-like tunnelling between branches, on forces from r²SCAN+U", "program": "The DFT code, phono3py 4.13 and FourPhonon 1.3, with our own scripts for the force constants", "known_error": "In our test of r²SCAN near 300 K on 7 crystals with such strongly damped phonons, it was typically a factor of 1.4 from the measured value, and mostly too low. None of those was a metal or a magnet, or held hydrogen."}, "notes": ["The crystal is taken as perfectly ordered, and any mixing of its elements on one kind of site, as in a solid solution, would usually lower the conductivity, and greatly if their masses differ widely.", "The conductivity is a mean over directions, for the perfect lattice as it is at 0 K, whether or not that survives to this temperature.", "The force constants were fitted to the forces in 64 randomly displaced supercells, with Born charges found by perturbation theory with PBEsol+U, on the crystal as relaxed in that, with a U of 3.9 eV on Mn.", "The forces are those of the ferromagnetic state that was calculated, at 0 K. Heat that the spins carry is left out, and so is their scattering of phonons. That scattering would lower the lattice's part, above all where the spins are disordered. In our test at 300 K, MnF₂, MnO and MnTe, and NiO and Fe₂O₃ with a U, came out at 0.7 to 1.4 times their measured conductivities, but Cr₂O₃ at 3.4 times.", "The strongest bonds set the cubic forces' share, which says little of a loosely held atom.", "The carriers' medians are weighted by the heat that each mode carries, and that of the free path needn't be the product of the other two. These medians follow whichever modes still carry the heat, so more scattering can raise them.", "Branches are counted from the lowest at each wavevector.", "The phonons' mesh has 343 wavevectors, and a listed mode's share of the heat is that of all its equivalent wavevectors together. The modes nearest Γ also stand for the longer waves that the mesh misses, so their shares, and those of the lowest frequencies, depend on the mesh. The four-phonon rates are sampled at random, so the lifetime and share of a mode that is scattered mostly that way can be far off.", "Tunnelling between branches is in the conductivity, and is left out of the shares of the heat and of the medians.", "An element's sites are numbered in the order in which the structure lists them.", "The heat capacity and the diffusivity too are the vibrations' alone.", "Wavevectors q are in the reciprocal axes of the conventional cell.", "The remaining notes are on the crystal's structure and ground state.", "In our tests on oxides of divalent Mn or Ni, the gap in r²SCAN with a U was mostly too narrow, by up to 1.8 eV.", "r²SCAN+U can choose the wrong magnetic order, or give one to a crystal that really has none."], "caution": "Some of these results are doubtful; see the notes after them.", "structure": {"cell": {"a": 7.636, "c": 5.867}, "sites": [["Na", "6c", 0.1401, 0.8599, 0], ["Na", "6c", 0.4616, 0.5384, 0.3316], ["Mn", "2b", "1/3", "2/3", 0.7262], ["O", "2b", "1/3", "2/3", 0.0697], ["O", "6c", 0.1869, 0.8131, 0.6088]], "relaxed_in": "r²SCAN+U (U = 1.7 eV on Mn)", "starting_structure": "a calculated one from the Materials Project"}, "values": {"conductivity_W_per_m_K": 2.0, "conductivity_by_axis_W_per_m_K": {"a": 1.9, "b": 1.9, "c": 2.1}, "isotopically_pure_conductivity_W_per_m_K": 2.0, "conductivity_in_100_nm_grains_W_per_m_K": 1.7, "conductivity_by_axis_within_one_100_nm_grain_W_per_m_K": {"a": 1.6, "b": 1.6, "c": 1.8}, "frequency_below_which_heat_is_carried_in_100_nm_grains_cm-1": {"50%": 55, "90%": 211}, "percent_of_heat_by_the_lowest_three_branches_in_100_nm_grains": 76, "lattice_thermal_diffusivity_mm2_per_s": 0.72, "isochoric_heat_capacity_MJ_per_m3_K": 2.71, "heat_carriers": {"median_free_path_nm": 19, "median_speed_km_per_s": 2.8, "median_lifetime_ps": 5.0, "percent_of_heat_capacity_that_carries_half_the_heat": 0.33}, "frequency_below_which_heat_is_carried_cm-1": {"50%": 49, "90%": 182}, "percent_of_heat_by_frequency_cm-1": {"0 to 50": 51, "50 to 100": 33, "100 to 150": 4, "150 to 200": 3, "200 to 250": 4, "250 to 300": 2, "over 300": 3}, "percent_of_heat_by_branch": {"1": 24, "2": 30, "3": 27, "4": 2, "5": 1, "6": 1, "7 to 66": 15}, "modes_that_carry_the_most_heat": [{"branch": 3, "at": "q = (1/7, 0, 0)", "equivalent_wavevectors": 6, "frequency_cm-1": 41, "speed_km_per_s": 5.5, "lifetime_ps": 9.1, "percent_of_heat": 9.1}, {"branch": 3, "at": "q = (1/7, 0, 1/7)", "equivalent_wavevectors": 12, "frequency_cm-1": 60, "speed_km_per_s": 5.2, "lifetime_ps": 5.1, "percent_of_heat": 8.8}, {"branch": 2, "at": "q = (1/7, 0, 1/7)", "equivalent_wavevectors": 12, "frequency_cm-1": 37, "speed_km_per_s": 3.3, "lifetime_ps": 10, "percent_of_heat": 7.0}, {"branch": 2, "at": "q = (1/7, 0, 0)", "equivalent_wavevectors": 6, "frequency_cm-1": 22, "speed_km_per_s": 2.9, "lifetime_ps": 20, "percent_of_heat": 5.5}, {"branch": 1, "at": "q = (1/7, 0, 0)", "equivalent_wavevectors": 6, "frequency_cm-1": 19, "speed_km_per_s": 2.6, "lifetime_ps": 24, "percent_of_heat": 5.1}, {"branch": 3, "at": "q = (0, 0, 1/7)", "equivalent_wavevectors": 2, "frequency_cm-1": 49, "speed_km_per_s": 5.9, "lifetime_ps": 9.5, "percent_of_heat": 4.7}, {"branch": 1, "at": "q = (1/7, 0, 1/7)", "equivalent_wavevectors": 12, "frequency_cm-1": 31, "speed_km_per_s": 2.7, "lifetime_ps": 9.5, "percent_of_heat": 4.5}, {"branch": 2, "at": "q = (1/7, 1/7, 1/7)", "equivalent_wavevectors": 12, "frequency_cm-1": 48, "speed_km_per_s": 3.0, "lifetime_ps": 5.7, "percent_of_heat": 2.5}], "heat_capacity_weighted_anharmonic_linewidth_percent_of_frequency": 6.5, "cubic_forces_at_classical_thermal_displacements_percent_of_harmonic": 24, "four_phonon_percent_of_heat_carrying_phonons_scattering": 15, "tunnelling_percent_of_conductivity": 36}, "ground_state": {"method": "r²SCAN+U", "program": "dft", "energy_above_hull_meV_per_atom": 14, "magnetic_order": "ferromagnetic", "kind_of_order_is_decided_in_this_method": false}, "notes_on_the_results": {"notes": ["The conductivity would be 13% higher without four-phonon scattering, and unchanged in the relaxation-time approximation.", "Our own correction for the longest sound waves, which phono3py's mesh samples poorly, gives 13% of the conductivity.", "The grains' walls are taken to scatter every phonon. The conductivity in grains includes 0.71 W/(m K) of tunnelling, which was calculated again with the walls' scattering added to the modes' widths. The values by axis within one grain include tunnelling.", "Tunnelling isn't calculated again for the mean values without four-phonon scattering and with one isotope of each element, but is held at 0.71 W/(m K).", "By the fitted force constants, the lowest optical mode at Γ is 93 cm⁻¹, with 65% of its kinetic energy on Na (46% on Na2 and 19% on Na1) and 31% on O (24% on O1); and the lowest mode of the waves that double the cell, at M, is 52 cm⁻¹, moving the atoms mostly perpendicular to c, with 50% of its kinetic energy on Na (36% on Na2 and 14% on Na1), 28% on Mn and 22% on O (17% on O2). A mode can be low because its atoms are heavy, so these shares needn't show which atom is held most loosely.", "At 300 K its phonons are strongly damped. Heat then also shifts their frequencies, which is left out, and can change the value by a third or more.", "A separate calculation of its harmonic spectrum, by frozen waves, found no imaginary mode at its own wavevectors.", "The remaining notes are on the crystal's structure and ground state.", "The magnetic order is undecided, since the lowest states are too close to rank with confidence.", "The gap depends on the order: in r²SCAN+U and on the same k-points, another state, with opposed spins and no net moment, has a gap that is 0.14 eV wider."]}, "run_times": {"this_property": ["Drawing of randomly displaced supercells: 2 s on 4 vCPUs (Intel Xeon).", "r²SCAN+U single point, 68 runs (spin-polarised): from 24 s (66 atoms, 2×2×2 k-mesh) to 3.3 min (110 atoms, 12 k-points) on 16 vCPUs (Intel Xeon), summing to 73 min.", "PBEsol+U single point, 2 runs (22 atoms, spin-polarised): 16 s (36 k-points) and 28 s (175 k-points) on 4 vCPUs (AMD EPYC).", "PBEsol+U single point (22 atoms, 288 k-points, spin-polarised): 14 s on 16 vCPUs (AMD EPYC).", "PBEsol+U relaxation (22 atoms, 80 k-points, spin-polarised, 5 steps): 12 s on 16 vCPUs (AMD EPYC).", "PBEsol+U single point with band energies, 3 runs (22 atoms, 175 k-points, spin-polarised): from 11 s (bands at 14 k-points) to 19 s (bands at 64 k-points) on 16 vCPUs, summing to 43 s.", "PBEsol+U DFPT permittivity and Born charges with their ground state (22 atoms, 96 k-points, 175-point k-mesh for the density and further k-points of its own for the field's response, spin-polarised): 3.5 min on 16 vCPUs (Intel Xeon).", "phono3py and FourPhonon, phonon Boltzmann transport with three-phonon scattering and randomly sampled four-phonon processes, after a fit of force constants to given forces (22 atoms, 343 three-phonon q-points): 3.1 min on 16 vCPUs (AMD EPYC).", "Together these used 22 vCPU-hours."]}}